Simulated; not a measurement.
{"formula": "Cs2KCr2Br7", "space_group": "I4/mmm", "property": "relaxed structure and formation energy", "method": {"name": "r²SCAN+U+rVV10 (U = 1 eV on Cr)", "program": "dft", "known_error": "On oxides and halides with a U in our tests, it missed measured formation enthalpies by 0.03 eV per atom and volumes by 2% on average. Its competing phases and elements may have used any of our builds. Put on one zero, their energies agreed within 0.13 meV per atom in nine of ten, but about one magnetic run in fifty ended in another state."}, "notes": ["A learned potential took the relaxation's first steps, and DFT finished it. No distortion of lower symmetry was looked for, except any that an order of spins or orbitals brings, so the crystal may be unstable against one.", "The hull is built from a list of measured and predicted phases of these elements, in the same method. Most of those were relaxed by a learned potential and then loosely by DFT, which in a few left the potential's cell as it was.", "The energies of the metals with a U, and of O₂, F₂ and Cl₂, each have a shift that is fitted to measured formation enthalpies.", "The states at the Fermi level are averaged over about 0.1 eV.", "A label such as Br1 counts that element's sites, in the structure's order.", "The formation energy is relative to bcc Cs, bcc K, Cr's fitted energy and solid Br₂.", "Our list of phases has no other structure of this formula, so none was compared.", "r²SCAN+U+rVV10 can choose the wrong magnetic order, or give one to a crystal that really has none."], "caution": "Some of these results are doubtful; see the notes after them.", "values": {"formation_energy_eV_per_atom": -1.5, "energy_above_hull_meV_per_atom": 43, "band_gap_eV": 0.0, "states_at_fermi_level_per_eV_per_atom": 0.18, "unenhanced_sommerfeld_coefficient_mJ_per_K2_per_mol_of_atoms": 0.41, "density_g_per_cm3": 4.17, "volume_Å3_per_atom": 32.17, "magnetic_order": "ferromagnetic", "kind_of_order_is_decided_in_this_method": false, "net_moment_μB_per_formula_unit": 8.0, "dimensions_of_bonding": 3, "is_polar": false, "nearest_neighbours_Å": {"Cr–Br": 2.62, "Cs–Br": 3.6, "K–Br": 3.63}, "neighbours": {"Cs": "9 Br (1 at 3.60, 4 at 3.65 and 4 at 3.74 Å)", "K": "12 Br (8 at 3.63 and 4 at 3.73 Å) [KBr₁₂ cuboctahedron]", "Cr": "6 Br (1 at 2.62, 1 at 2.63 and 4 at 2.64 Å) [CrBr₆ octahedron]", "Br1": "2 Cr at 2.62 Å (180° apart) and 4 K at 3.73 Å", "Br2": "1 Cr at 2.63 Å and 5 Cs (1 at 3.60 and 4 at 3.74 Å)", "Br3": "2 Cr at 2.64 Å (175° apart), 2 K at 3.63 Å and 2 Cs at 3.65 Å"}, "lowest_mixture_of_other_formulas": [{"formula": "CsCrBr3", "space_group": "C2/c", "share_of_atoms": 0.833, "formation_energy_eV_per_atom": -1.456, "structure_is_from": "the Materials Project"}, {"formula": "KBr", "space_group": "Fm-3m", "share_of_atoms": 0.167, "formation_energy_eV_per_atom": -1.979, "structure_is_from": "the Materials Project"}], "energy_above_that_mixture_meV_per_atom": 43}, "structure": {"cell": {"a": 5.274, "c": 27.753}, "sites": [["Cs", "4e", 0, 0, 0.181], ["K", "2a", 0, 0, 0], ["Cr", "4e", 0, 0, 0.4056], ["Br", "2b", 0, 0, 0.5], ["Br", "4e", 0, 0, 0.3107], ["Br", "8g", 0, 0.5, 0.09]], "relaxed_in": "r²SCAN+U+rVV10 (U = 1 eV on Cr)", "before_relaxation": {"source": "a calculated one from the Alexandria database", "space_group": "I4/mmm", "cell": {"a": 5.366, "c": 28.18}, "sites": [["Cs", "4e", 0, 0, 0.1803], ["K", "2a", 0, 0, 0], ["Cr", "4e", 0, 0, 0.4065], ["Br", "2b", 0, 0, 0.5], ["Br", "4e", 0, 0, 0.3133], ["Br", "8g", 0, 0.5, 0.09]]}}, "notes_on_the_results": {"notes": ["Through its 6 Br, Cr shares corners with 5 Cr (Cr–Br–Cr 175 to 180°). That count leaves out Cs and K.", "The magnetic order is undecided, since the lowest states are too close to rank with confidence.", "The Cr ions lie on a symmetry axis and, by a rough count from the net moment, may have their d level partly filled, and no run started from a Jahn–Teller distortion that alternates from ion to ion. So r²SCAN+U+rVV10 could have missed a gap that needs such a distortion, or an order of the orbitals or charges.", "Occupations of the d shells' natural orbitals, out of 1 for each spin, with U = 1 eV on Cr: Cr, majority 0.99 × 3, 0.69, 0.66 and minority 0.12, 0.11, 0.04 × 3.", "The electrons with a U may settle in several states, and this is the lowest that a search found in this cell.", "The crystal comes out as a metal with its U, which suits insulators: a U favours moments, and an order of charges or orbitals that would open a gap can be missed."]}, "run_times": {"relaxation_and_ground_state": ["The learned potential PET-OMat, first guess at the structure, which DFT may not use (12 atoms): 7 s on 4 vCPUs (AMD EPYC).", "r²SCAN+U+rVV10 single point, 4 runs (12 atoms, 25 k-points, spin-polarised): from 12 s (light settings) to 41 s on 4 vCPUs (Intel Xeon), summing to 94 s.", "r²SCAN+U+rVV10 single point, 15 runs (spin-polarised): from 9 s (12 atoms, 128 k-points, light settings) to 4.3 min (48 atoms, 128 k-points, light settings) on 16 vCPUs (Intel Xeon), summing to 14 min.", "r²SCAN+U+rVV10 search for the lowest filling of the orbitals, 2 runs (12 atoms, 9 k-points, spin-polarised, light settings): 83 s to 3.0 min each on 4 vCPUs (Intel Xeon).", "r²SCAN+U+rVV10 relaxation, 4 runs (spin-polarised): from 18 s (12 atoms, 100 k-points, 5 steps) to 3.6 min (48 atoms, 40 k-points, 7 steps) on 16 vCPUs (Intel Xeon), summing to 5.3 min.", "r²SCAN+U+rVV10 single point with band energies, 2 runs (12 atoms, 256 k-points, spin-polarised): 13 s (bands at 47 k-points) and 60 s (bands at 91 k-points) on 16 vCPUs.", "Together these used 5.9 vCPU-hours."]}}